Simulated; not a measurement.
{"formula": "Sr3LaMn2Ti2O12", "space_group": "P1", "property": "relaxed structure and formation energy", "method": {"name": "r²SCAN+U (U = 1.7 eV on Mn and 1.4 eV on Ti)", "program": "dft", "known_error": "On oxides and halides with a U in our tests, it missed measured formation enthalpies by 0.03 eV per atom and volumes by 1% on average. Its competing phases and elements may have used any of our builds. Put on one zero, their energies agreed within 0.13 meV per atom in nine of ten, but about one magnetic run in fifty ended in another state."}, "notes": ["DFT took every step of the relaxation. No distortion of lower symmetry was looked for, except any that an order of spins or orbitals brings, so the crystal may be unstable against one.", "The hull is built from a list of measured and predicted phases of these elements, in the same method. Most of those were relaxed by a learned potential and then loosely by DFT, which in a few left the potential's cell as it was.", "The energies of the metals with a U, and of O₂, F₂ and Cl₂, each have a shift that is fitted to measured formation enthalpies.", "A label such as Sr1 counts that element's sites, in the structure's order.", "The formation energy is relative to fcc Sr (ferromagnetic in r²SCAN, unlike the real metal; the moments lower that metal by about 8 meV per Sr atom), double hcp La, Mn's fitted energy, Ti's fitted energy and O₂'s fitted energy.", "Its gap is called direct or indirect in the zone of the magnetic cell, which is twice as large as the crystal's primitive cell and folds its bands.", "In our tests on oxides, the gap in r²SCAN with a U missed measured ones by 0.5 eV on average, and was about as often too wide as too narrow.", "r²SCAN+U can choose the wrong magnetic order, or give one to a crystal that really has none."], "caution": "Some of these results are doubtful; see the notes after them.", "values": {"formation_energy_eV_per_atom": -3.121, "energy_above_hull_meV_per_atom": 10, "band_gap_eV": 1.08, "gap_is_direct": true, "least_direct_gap_eV": 1.08, "density_g_per_cm3": 5.65, "volume_Å3_per_atom": 11.74, "magnetic_order": "antiferromagnetic", "kind_of_order_is_decided_in_this_method": true, "net_moment_μB_per_formula_unit": 0.0, "dimensions_of_bonding": 3, "is_polar": true, "nearest_neighbours_Å": {"Ti–O": 1.88, "Mn–O": 1.89, "La–O": 2.51, "Sr–O": 2.58}, "neighbours": {"Sr1, Sr2 and Sr3": "12 O at 2.58 to 2.97 Å [SrO₁₂ cuboctahedron]", "La": "12 O at 2.51 to 3.03 Å [LaO₁₂ cuboctahedron]", "Mn1": "6 O at 1.90 to 2.10 Å [MnO₆ octahedron, uneven bonds]", "Mn2": "6 O at 1.89 to 1.99 Å [MnO₆ octahedron, angles 86 to 92°]", "Ti1 and Ti2": "6 O at 1.88 to 2.03 Å [TiO₆ octahedron]", "O1, O6 and O8": "2 Ti at 1.92 to 2.03 Å (166 to 179° apart) and 4 Sr at 2.59 to 2.95 Å", "O2 and O7": "2 Mn at 1.92 to 1.96 Å (162 to 163° apart), 2 La (1 at 2.51 to 2.54 and 1 at 3.01 to 3.03 Å) and 2 Sr at 2.61 to 2.91 Å", "O3, O4 and O5": "1 Mn at 1.90 to 2.10 Å, 1 Ti at 1.88 to 1.98 Å (Mn–O–Ti 167 to 175°), 3 Sr at 2.62 to 2.93 Å and 1 La at 2.65 to 2.95 Å", "O9 and O10": "1 Mn at 1.89 to 1.91 Å, 1 Ti at 1.96 to 2.01 Å (Mn–O–Ti 165°), 3 Sr (1 at 2.58 and 2 at 2.91 to 2.97 Å) and 1 La at 2.59 to 2.60 Å", "O11": "1 Ti at 1.98 Å, 1 Mn at 1.99 Å (Ti–O–Mn 174°), 1 La at 2.61 Å and 3 Sr (1 at 2.67, 1 at 2.76 and 1 at 2.82 Å)", "O12": "2 Mn at 1.90 and 2.09 Å (176° apart), 2 La at 2.65 and 2.79 Å and 2 Sr at 2.67 and 2.72 Å"}, "shortest_distances_of_other_pairs_Å": {"Sr–Mn": 3.33, "Sr–Ti": 3.35, "La–Mn": 3.35, "La–Ti": 3.36, "Mn–Mn": 3.81, "Sr–La": 3.81, "Mn–Ti": 3.82, "Ti–Ti": 3.85, "Sr–Sr": 3.86}, "lowest_mixture_of_other_formulas": [{"formula": "SrLa2Mn3O9", "space_group": "P-3c1", "share_of_atoms": 0.375, "formation_energy_eV_per_atom": -2.884, "structure_is_from": "Alexandria"}, {"formula": "Sr3MnTi2O9", "space_group": "P-3m1", "share_of_atoms": 0.375, "formation_energy_eV_per_atom": -3.16, "structure_is_from": "Alexandria"}, {"formula": "SrTiO3", "space_group": "I4/mcm", "share_of_atoms": 0.25, "formation_energy_eV_per_atom": -3.459, "structure_is_from": "the Materials Project"}], "energy_above_that_mixture_meV_per_atom": 10}, "structure": {"cell": {"a": 5.432, "b": 5.53, "c": 9.45, "alpha": 74.76, "beta": 73.45, "gamma": 60.73}, "sites": [["Sr", "1a", 0, 0, 0], ["Sr", "1a", 0.2491, 0.2543, 0.2511], ["Sr", "1a", 0.7498, 0.7519, 0.7455], ["La", "1a", 0.4994, 0.5058, 0.4966], ["Mn", "1a", 0.1235, 0.1271, 0.6229], ["Mn", "1a", 0.8724, 0.8827, 0.3745], ["Ti", "1a", 0.3743, 0.3755, 0.871], ["Ti", "1a", 0.6243, 0.6287, 0.1221], ["O", "1a", 0.014, 0.5139, 0.014], ["O", "1a", 0.0572, 0.9756, 0.4846], ["O", "1a", 0.2043, 0.2622, 0.7608], ["O", "1a", 0.2313, 0.7418, 0.2407], ["O", "1a", 0.2707, 0.7248, 0.7478], ["O", "1a", 0.5017, 0.9928, 0.9986], ["O", "1a", 0.5138, 0.0403, 0.5105], ["O", "1a", 0.5438, 0.477, 0.9903], ["O", "1a", 0.7013, 0.7793, 0.2677], ["O", "1a", 0.7381, 0.23, 0.7297], ["O", "1a", 0.749, 0.2656, 0.2568], ["O", "1a", 0.9784, 0.5251, 0.4941]], "relaxed_in": "r²SCAN+U (U = 1.7 eV on Mn and 1.4 eV on Ti)", "before_relaxation": {"source": "a calculated one from the Materials Project", "space_group": "Cm", "cell": {"a": 9.701, "b": 5.51, "c": 9.677, "beta": 110.62}, "sites": [["Sr", "2a", 0, 0, 0], ["Sr", "2a", 0.248, 0, 0.7446], ["Sr", "2a", 0.497, 0, 0.4925], ["La", "2a", 0.7504, 0, 0.2493], ["Mn", "2a", 0.1212, 0, 0.3696], ["Mn", "2a", 0.3739, 0, 0.1206], ["Ti", "2a", 0.6255, 0, 0.8735], ["Ti", "2a", 0.8736, 0, 0.6225], ["O", "2a", 0.2406, 0, 0.2479], ["O", "2a", 0.5157, 0, 0.9992], ["O", "2a", 0.7525, 0, 0.7436], ["O", "2a", 0.9874, 0, 0.4863], ["O", "4b", 0.0002, 0.2503, 0.742], ["O", "4b", 0.2432, 0.2508, 0.4888], ["O", "4b", 0.2543, 0.2501, 0.9965], ["O", "4b", 0.496, 0.2517, 0.2466]]}}, "notes_on_the_results": {"notes": ["The crystal's relaxation began in space group Cm with 20 atoms in the primitive cell, and didn't keep that symmetry.", "Through its 12 O, Sr1 shares faces with 6 Sr, 2 Mn and 6 Ti, and corners with 6 Sr and 6 La. Through their 12 O, Sr2 and Sr3 each share faces with 3 Sr, 3 La, 4 Mn and 4 Ti, and corners with 12 Sr. Through its 12 O, La shares faces with 6 Sr, 6 Mn and 2 Ti, and corners with 6 Sr and 6 La. Through its 6 O, each Mn shares faces with 5 Sr and 3 La, and corners with 3 Mn (Mn–O–Mn 162 to 176°) and 3 Ti. Through its 6 O, each Ti shares faces with 7 Sr and 1 La, and corners with 3 Mn and 3 Ti (Ti–O–Ti 166 to 179°).", "Started from a learned potential's guess instead, DFT relaxes the crystal into another form, which isn't clearly lower.", "Another structure of this formula, one from the Materials Project in space group C2/m, lies 6 meV per atom above the crystal.", "The pattern of the opposed spins is in doubt, since the order that was lowest in rougher runs seems to lack a change of structure by which the ground state gained.", "Occupations of the d shells' natural orbitals, out of 1 for each spin, with U = 1.7 eV on Mn and 1.4 eV on Ti: Mn2, majority 0.99 × 3, 0.60, 0.47 and minority 0.30, 0.27, 0.13, 0.12 × 2; Mn1, majority 0.99 × 3, 0.90, 0.44 and minority 0.26, 0.17, 0.11, 0.09, 0.08; Ti1, majority 0.30, 0.28, 0.18 × 3 and minority 0.29, 0.28, 0.19, 0.18 × 2; Ti2, 0.29 × 2, 0.19, 0.18 × 2 in both spins.", "The electrons with a U may settle in several states, and this is the lowest that a search found in this cell."]}, "run_times": {"relaxation_and_ground_state": ["The learned potential PET-OMat, first guess at the structure, which DFT may not use (20 atoms): 11 s on 4 vCPUs (AMD EPYC).", "r²SCAN+U single point, 10 runs (spin-polarised): from 29 s (20 atoms, 32 k-points) to 61 s (20 atoms, 42 k-points) on 4 vCPUs (AMD EPYC), summing to 6.7 min.", "r²SCAN+U single point, 87 runs (spin-polarised): from 12 s (20 atoms, 64 k-points, light settings) to 2.5 min (40 atoms, 96 k-points) on 16 vCPUs (AMD EPYC), summing to 51 min.", "r²SCAN+U search for the lowest filling of the orbitals, 5 runs (spin-polarised, light settings): from 27 s (40 atoms, 6 k-points) to 89 s (20 atoms, 15 k-points) on 4 vCPUs (AMD EPYC), summing to 3.9 min.", "r²SCAN+U relaxation, 22 runs (spin-polarised): from 35 s (20 atoms, 32 k-points, 11 steps) to 6.4 min (40 atoms, 48 k-points, 17 steps) on 16 vCPUs (AMD EPYC), summing to 43 min.", "r²SCAN+U single point with band energies, 2 runs (40 atoms, 96 k-points, spin-polarised): 91 s (bands at 15 k-points) and 2.4 min (bands at 68 k-points) on 16 vCPUs (AMD EPYC).", "Together these used 27 vCPU-hours."]}}